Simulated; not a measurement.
{"formula": "TlPd2Se3", "space_group": "P-3m1", "property": "dielectric response", "method": {"name": "r²SCAN perturbation theory, at 0 K", "program": "dft"}, "notes": ["The indices and the reflectance, at normal incidence, hold well below the gap and above the vibrations, and the polarisability is by Clausius and Mossotti's relation. A single permittivity is a mean over directions, and the single index and the reflectance follow from the mean electronic permittivity. The principal indices are listed lowest first, and the birefringence is their spread.", "Tensors have x along a and y in the plane of a and b, and a Born tensor is that of the atom at its site's listed position, with a row for each direction of the field. An element's sites are numbered in the structure's order.", "The listed frequencies are harmonic, at Γ and transverse, with each degenerate set given once. Stability away from Γ wasn't calculated.", "The values leave out spin–orbit coupling."], "caution": "Some of these results are doubtful; see the notes after them.", "structure": {"cell": {"a": 7.414, "c": 5.957}, "sites": [["Tl", "2d", "1/3", "2/3", 0.3551], ["Pd", "1a", 0, 0, 0], ["Pd", "3e", 0.5, 0, 0], ["Se", "6i", 0.1694, 0.8306, 0.7853]], "relaxed_in": "r²SCAN", "starting_structure": "a calculated one from the Materials Project"}, "values": {"static_permittivity": 27.6, "electronic_permittivity": 22.2, "ionic_permittivity": 5.4, "refractive_index": 4.71, "principal_refractive_indices": [4.588, 4.767, 4.767], "birefringence": 0.178, "reflectance_below_the_gap": 0.422, "electronic_polarisability_Å3_per_formula_unit": 29.7, "static_permittivity_tensor": [[28.0, 0, 0], [0, 28.0, 0], [0, 0, 26.6]], "electronic_permittivity_tensor": [[22.7, 0, 0], [0, 22.7, 0], [0, 0, 21.1]], "born_charges_e": [{"site": "Tl", "mean": 2.35, "tensor": [[1.99, 0, 0], [0, 1.99, 0], [0, 0, 3.07]]}, {"site": "Pd1", "mean": 2.62, "tensor": [[4.21, 0, 0], [0, 4.21, 0], [0, 0, -0.56]]}, {"site": "Pd2", "mean": 0.26, "tensor": [[1.65, 0, 0], [0, -0.54, 1.81], [0, 1.34, -0.32]]}, {"site": "Se", "mean": -1.35, "tensor": [[-1.79, 0.25, 0.25], [0.25, -1.5, -0.14], [0.42, -0.25, -0.77]]}], "infrared_active_frequencies_cm-1": [44, 61, 78, 105, 106, 128, 141, 221, 223, 229, 234, 236], "permittivity_that_each_adds": [2.04, 1.52, 0.16, 0.46, 0.0, 0.29, 0.0, 0.04, 0.0, 0.01, 0.86, 0.03], "other_optical_frequencies_cm-1": [44, 59, 89, 146, 157, 162, 171, 184, 190, 225], "highest_polar_longitudinal_frequency_cm-1": 240}, "ground_state": {"method": "r²SCAN", "program": "dft", "energy_above_hull_meV_per_atom": 0, "magnetic_order": "none"}, "notes_on_the_results": {"notes": ["The k-mesh may be coarse for the vibrations. It wasn't refined further, since a small error in their forces would change the static permittivity by under 4%.", "The least direct gap is only 0.44 eV in r²SCAN, whose gaps are usually too narrow, so the electronic permittivity and the figures that grow with it may be too large. In our tests r²SCAN's ε∞ was 7% above measurement in GaAs, but 29% in Cu₂O, whose band edge has d states.", "Of the 5.40 that the ions add to the mean permittivity, 2.04 comes from the vibration at 44 cm⁻¹ (kinetic energy 65% Tl, 19% Se and 16% Pd), 1.52 from that at 61 cm⁻¹ (64% Tl, 20% Se and 16% Pd) and 0.86 from that at 234 cm⁻¹ (57% Pd and 43% Se). The polar vibrations' mean frequency, weighted by what each adds and taken over inverse squares, is 59 cm⁻¹.", "The lowest optical vibration's kinetic energy is 100% Tl, and the highest one's 57% Pd and 43% Se.", "With so narrow a gap the electronic permittivity can be far off.", "The structure's symmetry forbids piezoelectricity.", "The remaining notes are on the crystal's structure and ground state.", "Without spin–orbit coupling, a narrow gap in r²SCAN of a compound of Sb, Te, Hg or Tl can be too wide as well as too narrow."], "on_the_method": {"known_error": "In our tests against measurements, in r²SCAN, electronic permittivities over 5, in transition metals' compounds, were typically 16% too high (12 crystals), and static ones from 20 to 40 were 16% off (20, mostly measured at room temperature)."}}, "run_times": {"this_property": ["r²SCAN DFPT Γ-point phonons, permittivity and Born charges with their ground state (12 atoms, 175 k-points, 704-point k-mesh for the density and further k-points of its own for the field's response): 2.5 min on 16 vCPUs (AMD EPYC)."]}}